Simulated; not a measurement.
{"formula": "CaAl2O4", "space_group": "Pnma", "property": "phonon spectrum", "method": {"name": "harmonic phonons by finite displacements in r²SCAN", "program": "The DFT code for the forces and phonopy 4.13 for the interpolation, with our own scripts for the force constants and sums", "known_error": "In our tests of r²SCAN on insulators without moments, the highest optical frequency at Γ, without any longitudinal shift, was typically 1.3% from the measured one (91 crystals) and the entropy at 298 K 1.2% (62), with nine in ten within about 6 and 4%, but one soft polar mode was 30% too low."}, "notes": ["The force constants are from frozen waves at 9 distinct wavevectors, on a superlattice that is at least 11 Å across.", "The LO–TO splitting is from Born charges and ε∞ found by perturbation theory with r²SCAN.", "The optical frequencies at Γ are without the shift of the longitudinal modes.", "The sums over the modes are given whether or not the crystal survives to each temperature, and leave out anharmonicity and thermal expansion.", "An instability between the calculated wavevectors could be missed, as could a weak one to a uniform strain.", "The Debye temperature is that of a Debye spectrum with the same mean frequency, and can lie far from the usual one, which rests on the sound waves.", "The dispersion's lines are in the reciprocal axes of the conventional cell, and run from Γ up to the wave that doubles the primitive cell. A point with * is interpolated, which is least sure for the lowest branches, and can make a real mode imaginary. At ζ = 0 the longitudinal modes have their shift for that direction.", "Wavevectors q are in the reciprocal axes of the conventional cell.", "The remaining notes are on the crystal's structure and ground state.", "The measured crystal that matches it was made under high pressure, and may be only metastable at normal pressure.", "A real form can lie above another if it is made at high pressure or temperature. DFT can also misrank two forms, as r²SCAN puts rutile above anatase, and hcp Co above bcc.", "The gap in r²SCAN is typically 20 to 30% too narrow, by our tests."], "caution": "The crystal's structure or ground state is in some doubt; see the notes after the results.", "structure": {"cell": {"a": 8.907, "b": 2.867, "c": 10.314}, "sites": [["Ca", "4c", 0.2421, 0.25, 0.1559], ["Al", "4c", 0.0617, 0.25, 0.3891], ["Al", "4c", 0.0814, 0.25, 0.8973], ["O", "4c", 0.0774, 0.25, 0.5719], ["O", "4c", 0.2968, 0.25, 0.8466], ["O", "4c", 0.3857, 0.25, 0.5196], ["O", "4c", 0.4738, 0.25, 0.2845]], "relaxed_in": "r²SCAN", "starting_structure": "a measured one from the Crystallography Open Database"}, "values": {"has_imaginary_modes": false, "highest_frequency_cm-1": 812, "optical_frequencies_at_gamma_cm-1": [147, 155, 173, 178, 181, 186, 187, 210, 211, 222, 222, 227, 238, 240, 253, 257, 259, 268, 276, 276, 298, 300, 302, 327, 342, 346, 367, 368, 382, 384, 387, 393, 394, 396, 399, 401, 403, 420, 422, 426, 428, 439, 441, 442, 443, 446, 446, 448, 453, 459, 465, 482, 490, 492, 495, 500, 510, 514, 514, 523, 538, 541, 544, 563, 564, 567, 613, 618, 629, 643, 681, 682, 698, 701, 707, 710, 718, 732, 752, 768, 795], "highest_longitudinal_frequency_at_gamma_cm-1": 812, "frequencies_at_zone_boundary_cm-1": {"q = (0, 0, 1/2)": [92, 92, 92, 92, 154, 154, 186, 186, 190, 190, 197, 197, 208, 208, 220, 220, 252, 252, 265, 265, 289, 289, 291, 291, 296, 296, 326, 326, 359, 359, 365, 365, 383, 383, 395, 395, 400, 400, 412, 412, 427, 427, 433, 433, 436, 436, 455, 455, 457, 457, 462, 462, 466, 466, 476, 476, 481, 481, 504, 504, 525, 525, 539, 539, 546, 546, 569, 569, 608, 608, 637, 637, 687, 687, 698, 698, 717, 717, 731, 731, 740, 740, 804, 804], "q = (1/2, 0, 0)": [100, 100, 107, 107, 168, 168, 173, 173, 180, 180, 203, 203, 205, 205, 218, 218, 250, 250, 261, 261, 287, 287, 289, 289, 322, 322, 339, 339, 344, 344, 355, 355, 388, 388, 392, 392, 400, 400, 403, 403, 418, 418, 424, 424, 442, 442, 442, 442, 451, 451, 454, 454, 482, 482, 490, 490, 499, 499, 507, 507, 519, 519, 541, 541, 554, 554, 584, 584, 617, 617, 632, 632, 659, 659, 697, 697, 702, 702, 736, 736, 771, 771, 783, 783], "q = (1/2, 0, 1/2)": [128, 128, 131, 131, 133, 133, 134, 134, 208, 208, 219, 219, 227, 227, 230, 230, 245, 245, 263, 263, 272, 272, 283, 283, 285, 285, 320, 320, 357, 357, 364, 364, 384, 384, 392, 392, 393, 393, 400, 400, 430, 430, 430, 430, 438, 438, 451, 451, 462, 462, 470, 470, 478, 478, 480, 480, 489, 489, 500, 500, 526, 526, 538, 538, 556, 556, 581, 581, 601, 601, 637, 637, 675, 675, 694, 694, 709, 709, 732, 732, 774, 774, 779, 779], "q = (0, 1/2, 1/2)": [201, 201, 209, 209, 233, 233, 236, 236, 307, 307, 309, 309, 326, 326, 338, 338, 342, 342, 348, 348, 361, 361, 365, 365, 367, 367, 383, 383, 389, 389, 399, 399, 401, 401, 403, 403, 421, 421, 423, 423, 428, 428, 436, 436, 449, 449, 459, 459, 479, 479, 485, 485, 496, 496, 509, 509, 510, 510, 532, 532, 547, 547, 554, 554, 591, 591, 599, 599, 613, 613, 621, 621, 642, 642, 644, 644, 667, 667, 675, 675, 689, 689, 692, 692], "q = (0, 1/2, 0)": [202, 202, 209, 209, 233, 233, 235, 235, 304, 304, 306, 306, 330, 330, 337, 337, 341, 341, 342, 342, 359, 359, 373, 373, 377, 377, 381, 381, 393, 393, 396, 396, 403, 403, 404, 404, 416, 416, 418, 418, 432, 432, 436, 436, 441, 441, 460, 460, 481, 481, 486, 486, 497, 497, 507, 507, 521, 521, 529, 529, 544, 544, 550, 550, 590, 590, 590, 590, 616, 616, 622, 622, 649, 649, 649, 649, 662, 662, 675, 675, 689, 689, 690, 690], "q = (1/2, 1/2, 1/2)": [205, 205, 205, 205, 232, 232, 232, 232, 313, 313, 313, 313, 336, 336, 336, 336, 339, 339, 339, 339, 359, 359, 359, 359, 376, 376, 376, 376, 395, 395, 395, 395, 399, 399, 399, 399, 414, 414, 414, 414, 434, 434, 434, 434, 461, 461, 461, 461, 490, 490, 490, 490, 500, 500, 500, 500, 526, 526, 526, 526, 537, 537, 537, 537, 593, 593, 593, 593, 620, 620, 620, 620, 643, 643, 643, 643, 678, 678, 678, 678, 685, 685, 685, 685], "q = (1/2, 1/2, 0)": [206, 206, 206, 206, 232, 232, 232, 232, 308, 308, 308, 308, 332, 332, 332, 332, 345, 345, 345, 345, 368, 368, 368, 368, 375, 375, 375, 375, 387, 387, 387, 387, 406, 406, 406, 406, 411, 411, 411, 411, 431, 431, 431, 431, 464, 464, 464, 464, 489, 489, 489, 489, 505, 505, 505, 505, 518, 518, 518, 518, 538, 538, 538, 538, 595, 595, 595, 595, 616, 616, 616, 616, 650, 650, 650, 650, 676, 676, 676, 676, 685, 685, 685, 685]}, "dispersion_cm-1": {"(ζ, 0, 0)": {"ζ = 0": [0, 0, 0, 147, 155, 173, 178, 181, 186, 187, 210, 212, 222, 222, 227, 238, 240, 253, 257, 259, 268, 276, 276, 298, 300, 302, 327, 346, 367, 368, 381, 382, 384, 393, 393, 394, 396, 399, 401, 409, 420, 422, 426, 428, 439, 441, 442, 446, 446, 448, 452, 453, 459, 481, 490, 491, 492, 495, 500, 510, 514, 523, 538, 541, 544, 558, 563, 567, 613, 618, 629, 643, 681, 681, 696, 701, 707, 710, 718, 732, 752, 768, 782, 799], "ζ = 1/4*": [51, 55, 89, 143, 153, 157, 164, 180, 188, 195, 204, 205, 219, 222, 224, 237, 245, 250, 252, 262, 279, 280, 290, 293, 298, 306, 320, 344, 358, 365, 379, 381, 385, 390, 393, 393, 395, 399, 401, 404, 408, 421, 421, 427, 438, 440, 445, 446, 448, 452, 452, 453, 470, 487, 490, 491, 494, 496, 502, 510, 515, 522, 539, 543, 547, 552, 566, 589, 606, 623, 627, 639, 670, 674, 695, 697, 702, 707, 731, 734, 758, 773, 779, 794], "ζ = 1/2": [100, 100, 107, 107, 168, 168, 173, 173, 180, 180, 203, 203, 205, 205, 218, 218, 250, 250, 261, 261, 287, 287, 289, 289, 322, 322, 339, 339, 344, 344, 355, 355, 388, 388, 392, 392, 400, 400, 403, 403, 418, 418, 424, 424, 442, 442, 442, 442, 451, 451, 454, 454, 482, 482, 490, 490, 499, 499, 507, 507, 519, 519, 541, 541, 554, 554, 584, 584, 617, 617, 632, 632, 659, 659, 697, 697, 702, 702, 736, 736, 771, 771, 783, 783]}, "(0, ζ, 0)": {"ζ = 0": [0, 0, 0, 147, 155, 173, 178, 181, 186, 187, 211, 211, 222, 222, 227, 240, 241, 253, 257, 259, 268, 276, 276, 298, 300, 302, 327, 342, 346, 367, 368, 382, 384, 387, 393, 396, 396, 399, 401, 403, 422, 425, 426, 428, 439, 441, 442, 443, 446, 448, 453, 459, 465, 481, 481, 490, 495, 500, 510, 514, 514, 523, 538, 541, 544, 563, 564, 567, 613, 618, 629, 643, 681, 682, 698, 701, 707, 710, 718, 732, 752, 768, 794, 798], "ζ = 1/4*": [154, 161, 194, 198, 199, 214, 226, 233, 240, 241, 268, 274, 276, 290, 290, 296, 296, 301, 308, 311, 329, 332, 335, 343, 343, 348, 368, 381, 382, 387, 388, 392, 399, 403, 403, 411, 417, 418, 419, 421, 425, 425, 425, 440, 443, 449, 454, 466, 466, 469, 474, 475, 478, 480, 493, 498, 504, 506, 508, 518, 523, 526, 527, 541, 550, 556, 564, 601, 605, 607, 616, 632, 656, 663, 663, 671, 678, 690, 701, 703, 707, 727, 730, 770], "ζ = 1/2": [202, 202, 209, 209, 233, 233, 235, 235, 304, 304, 306, 306, 330, 330, 337, 337, 341, 341, 342, 342, 359, 359, 373, 373, 377, 377, 381, 381, 393, 393, 396, 396, 403, 403, 404, 404, 416, 416, 418, 418, 432, 432, 436, 436, 441, 441, 460, 460, 481, 481, 486, 486, 497, 497, 507, 507, 521, 521, 529, 529, 544, 544, 550, 550, 590, 590, 590, 590, 616, 616, 622, 622, 649, 649, 649, 649, 662, 662, 675, 675, 689, 689, 690, 690]}, "(0, 0, ζ)": {"ζ = 0": [0, 0, 0, 147, 155, 173, 178, 181, 186, 187, 210, 211, 222, 222, 227, 238, 240, 253, 257, 259, 268, 276, 276, 298, 302, 315, 342, 345, 346, 367, 368, 382, 384, 387, 393, 396, 396, 399, 401, 403, 420, 422, 426, 428, 439, 441, 443, 446, 446, 448, 453, 458, 459, 465, 481, 490, 492, 495, 505, 514, 514, 523, 538, 541, 544, 559, 564, 567, 613, 618, 629, 643, 677, 682, 698, 701, 707, 710, 718, 732, 752, 757, 794, 812], "ζ = 1/4*": [47, 47, 79, 130, 133, 178, 179, 187, 189, 195, 206, 207, 212, 220, 221, 228, 238, 257, 261, 261, 267, 280, 289, 294, 299, 314, 331, 336, 351, 362, 367, 380, 380, 385, 394, 396, 400, 401, 403, 411, 422, 428, 429, 430, 434, 439, 447, 450, 451, 455, 457, 458, 463, 466, 480, 483, 485, 487, 507, 509, 518, 525, 538, 539, 543, 558, 567, 568, 605, 617, 632, 641, 679, 686, 699, 699, 712, 718, 720, 730, 745, 753, 798, 810], "ζ = 1/2": [92, 92, 92, 92, 154, 154, 186, 186, 190, 190, 197, 197, 208, 208, 220, 220, 252, 252, 265, 265, 289, 289, 291, 291, 296, 296, 326, 326, 359, 359, 365, 365, 383, 383, 395, 395, 400, 400, 412, 412, 427, 427, 433, 433, 436, 436, 455, 455, 457, 457, 462, 462, 466, 466, 476, 476, 481, 481, 504, 504, 525, 525, 539, 539, 546, 546, 569, 569, 608, 608, 637, 637, 687, 687, 698, 698, 717, 717, 731, 731, 740, 740, 804, 804]}}, "density_of_states": {"bin_width_cm-1": 50, "percent_of_modes": [0, 0, 1, 4, 8, 7, 10, 11, 14, 13, 9, 6, 5, 7, 4, 2, 0]}, "mean_frequency_cm-1": 441, "mean_frequency_by_element_cm-1": {"Ca": 277, "Al": 413, "O": 496}, "debye_temperature_of_the_mean_frequency_K": 846, "widest_gap_cm-1": 0, "zero_point_energy_meV_per_atom": 82.0, "vibrational_free_energy_meV_per_atom": {"50 K": 82, "100 K": 82, "200 K": 78, "298 K": 68, "600 K": 5, "1000 K": -132}, "vibrational_entropy_J_per_K_mol_atoms": {"50 K": 0.2, "100 K": 1.3, "200 K": 6.6, "298 K": 12.4, "600 K": 26.6, "1000 K": 38.6}, "isochoric_heat_capacity_J_per_K_mol_atoms": {"50 K": 0.5, "100 K": 3.7, "200 K": 12.1, "298 K": 17.2, "600 K": 22.5, "1000 K": 24.0}, "isochoric_specific_heat_at_298_K_J_per_g_K": 0.762, "mean_on_site_force_constant_N_per_m": {"Ca": 206, "Al": 304, "O": 250}, "rms_displacement_along_one_axis_at_298_K_Å": {"Ca": 0.061, "Al": 0.056, "O": 0.06}, "rms_displacement_along_one_axis_at_0_K_Å": {"Ca": 0.041, "Al": 0.042, "O": 0.049}, "rms_displacement_by_axis_at_298_K_Å": {"Ca": {"a": 0.06, "b": 0.057, "c": 0.065}, "Al": {"a": 0.058, "b": 0.054, "c": 0.055}, "O": {"a": 0.061, "b": 0.059, "c": 0.061}}}, "measured": ["Measured on CaAl2O4 (P21/c): heat capacity 118 J/(mol K) (powder, 298 K, adiabatic calorimetry).", "Measured on CaAl2O4 (P21/c): heat capacity 120.5 J/(mol K) (300 K).", "Measured on CaAl2O4 (P21/c): standard entropy 114 J/(mol K) (298 K).", "Measured on CaAl2O4 (P21/c): standard entropy 114 J/(mol K), or 16.3 J/(K·mol of atoms) (298 K).", "Measured on CaAl2O4 (orthorhombic): standard entropy 114 J/(mol K)."], "ground_state": {"method": "r²SCAN", "program": "dft", "energy_above_hull_meV_per_atom": 32, "magnetic_order": "none"}, "notes_on_the_results": {"notes": ["The zone's boundary is listed only where a wave doubles the cell. The softest mode there has 36% of its kinetic energy on O, 33% on Al and 31% on Ca, and moves the atoms mostly along b.", "The spectrum has no gap wider than 6 cm⁻¹.", "The remaining notes are on the crystal's structure and ground state.", "The crystal lies 32 meV per atom above another structure of this formula, one from the Materials Project in space group P2_1/m."]}, "run_times": {"this_property": ["r²SCAN single point (28 atoms, 48 k-points): 23 s on 4 vCPUs (AMD EPYC).", "r²SCAN single point, 156 runs: from 9 s (28 atoms, 48 k-points) to 74 s (112 atoms, 12 k-points) on 16 vCPUs (AMD EPYC), summing to 73 min.", "r²SCAN DFPT permittivity and Born charges with their ground state (28 atoms, 40 k-points, further k-points of its own for the field's response): 14 s on 16 vCPUs (AMD EPYC).", "phonopy, phonon spectrum and thermal properties from given force constants (28 atoms): 17 s on 4 vCPUs (Intel Xeon).", "phonopy, phonon density of states from given force constants (28 atoms): 3 s on 4 vCPUs (Intel Xeon).", "phonopy, phonon dispersion from given force constants (28 atoms): 2 s on 4 vCPUs (Intel Xeon).", "Together these used 19 vCPU-hours."]}}